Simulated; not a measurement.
{"formula": "C6H10N3O11P2Tb", "space_group": "C2/c", "property": "electric field gradients and quadrupole couplings", "method": {"name": "r²SCAN+rVV10", "program": "our DFT code", "known_error": "In our tests on 74 crystals, 83 quadrupole couplings of various elements lay typically 10% from the measured ones, and within 25% four times in five, though small ones can be far off."}, "notes": ["The gradients are for atoms at rest. Vzz is the tensor's principal value of largest size. A coupling is the size of eQVzz/h, for the isotope's tabulated quadrupole moment Q (Stone, IAEA, INDC(NDS)-0833, 2021). A site's number counts its element's sites in the structure's order.", "Our tests had no ²H, and no ¹⁴N in a molecule. Where water or a CH₃, NH₃ or NH₄ group turns, a measured coupling is an average, and can be far smaller.", "Any hyperfine field from the 4f moments of Tb is left out.", "The remaining notes are on the crystal's structure and ground state.", "Tb is calculated as trivalent, with its 4f electrons held in the core, so their moment and levels are left out. Its PAW file is pslibrary's, regenerated with an added f projector that was set by agreement with VASP.", "Tb's filled 4f level can really lie above the anions' bands, and narrow the gap greatly.", "The gap in r²SCAN+rVV10 is usually too narrow, unless a real 4f level lies inside it."], "caution": "Some of these results are doubtful; see the notes after them.", "values": {"sites": {"Tb": {"Vzz_1e21_V_per_m2": null}, "C1": {"Vzz_1e21_V_per_m2": 3.24, "asymmetry": 0.41}, "C2": {"Vzz_1e21_V_per_m2": 3.51, "asymmetry": 0.17}, "C3": {"Vzz_1e21_V_per_m2": 3.1, "asymmetry": 0.5}, "P": {"Vzz_1e21_V_per_m2": 4.0, "asymmetry": 0.25}, "O1": {"Vzz_1e21_V_per_m2": -20.6, "asymmetry": 0.98, "isotope": "17O", "quadrupole_coupling_size_MHz": 12.7, "highest_NQR_line_MHz": 3.38}, "O2": {"Vzz_1e21_V_per_m2": 21.5, "asymmetry": 0.66, "isotope": "17O", "quadrupole_coupling_size_MHz": 13.3, "highest_NQR_line_MHz": 3.73}, "O3": {"Vzz_1e21_V_per_m2": 8.43, "asymmetry": 0.01, "isotope": "17O", "quadrupole_coupling_size_MHz": 5.22, "highest_NQR_line_MHz": 1.56}, "O4": {"Vzz_1e21_V_per_m2": -12.9, "asymmetry": 0.81, "isotope": "17O", "quadrupole_coupling_size_MHz": 7.99, "highest_NQR_line_MHz": 2.18}, "O5": {"Vzz_1e21_V_per_m2": 7.75, "asymmetry": 0.06, "isotope": "17O", "quadrupole_coupling_size_MHz": 4.8, "highest_NQR_line_MHz": 1.44}, "O6": {"Vzz_1e21_V_per_m2": 12.4, "asymmetry": 0.77, "isotope": "17O", "quadrupole_coupling_size_MHz": 7.67, "highest_NQR_line_MHz": 2.11}, "N1": {"Vzz_1e21_V_per_m2": -0.43, "asymmetry": 0.88, "Vzz_axis": "at 90° to its shortest bond (to O)", "isotope": "14N", "quadrupole_coupling_size_MHz": 0.214, "highest_NQR_line_MHz": 0.207}, "N2": {"Vzz_1e21_V_per_m2": -8.11, "asymmetry": 0.1, "Vzz_axis": "at 89° to its shortest bond (to C)", "isotope": "14N", "quadrupole_coupling_size_MHz": 4.01, "highest_NQR_line_MHz": 3.1}, "H1": {"Vzz_1e21_V_per_m2": 2.55, "asymmetry": 0.07, "isotope": "2H", "quadrupole_coupling_size_MHz": 0.176, "highest_NQR_line_MHz": 0.135}, "H2": {"Vzz_1e21_V_per_m2": 2.51, "asymmetry": 0.07, "isotope": "2H", "quadrupole_coupling_size_MHz": 0.174, "highest_NQR_line_MHz": 0.133}, "H3": {"Vzz_1e21_V_per_m2": 2.7, "asymmetry": 0.08, "isotope": "2H", "quadrupole_coupling_size_MHz": 0.187, "highest_NQR_line_MHz": 0.144}, "H4": {"Vzz_1e21_V_per_m2": 3.45, "asymmetry": 0.11, "isotope": "2H", "quadrupole_coupling_size_MHz": 0.239, "highest_NQR_line_MHz": 0.185}, "H5": {"Vzz_1e21_V_per_m2": 2.66, "asymmetry": 0.07, "isotope": "2H", "quadrupole_coupling_size_MHz": 0.184, "highest_NQR_line_MHz": 0.141}}}, "structure": {"cell": {"a": 13.523, "b": 10.637, "c": 9.899, "beta": 107.71}, "sites": [["Tb", "4e", 0, 0.1369, 0.25], ["C", "8f", 0.141, 0.2368, 0.9259], ["C", "8f", 0.1776, 0.2549, 0.6963], ["C", "8f", 0.1821, 0.2361, 0.0841], ["P", "8f", 0.1529, 0.0985, 0.6188], ["O", "4e", 0, 0.5364, 0.25], ["O", "8f", 0.063, 0.3589, 0.3481], ["O", "8f", 0.0768, 0.0323, 0.677], ["O", "8f", 0.1178, 0.2233, 0.15], ["O", "8f", 0.1252, 0.1134, 0.4605], ["O", "8f", 0.2392, 0.4729, 0.3227], ["N", "4e", 0, 0.4209, 0.25], ["N", "8f", 0.2172, 0.2501, 0.8507], ["H", "8f", 0.086, 0.3151, 0.8965], ["H", "8f", 0.0969, 0.1496, 0.8936], ["H", "8f", 0.106, 0.31, 0.6655], ["H", "8f", 0.1833, 0.4345, 0.3528], ["H", "8f", 0.2341, 0.3029, 0.656]], "relaxed_in": "r²SCAN+rVV10", "starting_structure": "a measured one from the Crystallography Open Database"}, "ground_state": {"method": "r²SCAN+rVV10", "program": "our DFT code", "energy_above_hull_meV_per_atom": 304, "magnetic_order_without_4f_moments": "none"}, "notes_on_the_results": {"notes": ["In 10²¹ V/m², Vzz comes out as +6.99 (asymmetry 0.87) at Tb. That isn't given as a value, since the 4f electrons are frozen as a round shell, which leaves out their own gradient.", "By Löwdin's projections, N1's p orbital along the axis of Vzz holds 1.15 electrons, and the two across it 0.98 each on average; N2's p orbital along the axis of Vzz holds 1.54 electrons, and the two across it 1.18 each on average. These counts move charge from anions to cations, so they compare only between sites with like neighbours, and to about 0.03 electron. In our tests such counts followed large changes of a gradient, but not always those of about 10%.", "Where the asymmetry is near 1, Vzz's sign and axis say little."]}, "run_times": {"this_property": ["Our DFT code, r²SCAN+rVV10 single point with electric field gradients (66 atoms, 60 k-points): 31 s on 16 vCPUs (AMD EPYC).", "Our DFT code, r²SCAN+rVV10 single point (66 atoms, 60 k-points): 55 s on 16 vCPUs (AMD EPYC).", "Together these used 23 vCPU-minutes."]}}